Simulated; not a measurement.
{"property": "capture of carriers at a defect's level", "host": "wurtzite AlN", "formula": "AlN", "space_group": "P6_3mc", "defect": "Sc on a site of Al next to Ti on a site of Al", "symbol": "Sc_Al–Ti_Al", "level": "(0/-1)", "method": "Every value is calculated by DFT, and not measured, in our plane-wave PAW DFT code. Each is under its method's name: the screened hybrid HSE06; DD-r²SCAN, which is r²SCAN with a share of 1/ε∞ = 0.236 of unscreened exact exchange; the middle-range hybrid HISS; or plain r²SCAN, whose gap is too narrow. The cell has 160 sites, on r²SCAN's lattice, with one mean-value k-point and smooth cutoffs centred on 480 eV (HSE06 and HISS) and 510 eV (DD-r²SCAN and r²SCAN). Each charge's start came from a search of many sites, shapes and spins in r²SCAN and HSE06, on an earlier build. HSE06 relaxed those starts. To find two states that a downhill path joins, one charge's structure is then given the other charge and relaxed. Each method relaxed both states at those spins, and followed each along the line through the minima, with closed shells kept unpolarised. Lower electronic states were searched for at both minima's structures, and not at the other points. The points take a looser SCF tolerance than the default, which moved a test's energy by under 0.2 meV. Where the carrier leaves its orbital on the defect, the difference of the two curves is extended as a straight line. Levels have Kumagai and Oba's correction (Phys. Rev. B 89, 195205), and count from that method's own band edges. The ions beyond the cell are added, as a second vibration that a point charge displaces, to the relaxation energies, Huang–Rhys factors, light, barriers and cross-sections. Cross-sections follow Alkauskas, Yan and Van de Walle (Phys. Rev. B 90, 075202), on each method's anharmonic curves. All take HSE06's electron–phonon coupling with the bands within 26 meV of the edge, uncorrected for the cell's charge, and a point charge's Sommerfeld factor at HSE06's harmonic mean mass. That analysis is by our own code. There is no spin–orbit coupling, dispersion term, vibrational entropy or narrowing of the gap by vibrations.", "lab_check": {"result": "This kind missed most of the marks that were set before it was compared with measurements. Only its levels passed. The figures are HSE06's, mostly for Si, Ge and GaN, and no gate oxide or silicon nitride was checked.", "levels": "Passed in HSE06 and DD-r²SCAN, and missed in the other two. 55 of 57 were found, and missed by 0.13 eV on average (10% of the gap), and by up to 0.67. DD-r²SCAN's missed by 0.13, HISS's by 0.18 and r²SCAN's by 0.28. Differences within a host missed by 0.14 eV, which is 90% of their mean size, though those over 0.2 eV had the right sign in 93% of pairs. The only three in oxides (Ga₂O₃ and ZnO) were all about 0.4 eV too shallow (34 to 71% of their depth). HSE06's gaps of GaN and AlN are 8% too narrow, and the other hybrids' 5 to 16% too wide. Oxides' gaps may be further off.", "relaxation_energies": "Missed. 20 were too large by 0.17 eV on average (53% of the measured mean), as an offset and not a factor, and the other hybrids' were larger still. In GaN about 0.07 eV of that comes from how the measured ones are defined. Changes within a host were good to 28%, and those over 0.1 eV had the right sign in 96% of pairs. Ten phonon energies were 37% too low, largely as they leave out the ions beyond the cell.", "light": "Missed. All 16 energies were too low, by 0.45 eV on average (17%; DD-r²SCAN's missed by 12% and HISS's by 11%) and by up to 1.3 in ZnO, though changes over 0.2 eV within a host all had the right sign. Ten widths in GaN were within 11% on average, but their order was unreliable.", "cross_sections": "Missed badly. 30 of 44 got a value. The 16 that release under three times their relaxation energy were off by a median factor of 10, and by up to 10⁵. The other 14 were off by a median factor of about 6,000, and by up to 10¹⁰ or more, nearly all too low, as were all 7 at attractive centres.", "barriers": "Missed. The cross-sections' own had a value for only 11, which missed by 0.02 eV on average, or as much as their size. Of the 16 classical barriers on the curves, 8 were under 0.1 eV, and the rest were 0.12 to 2.3 eV. So a high barrier or a small cross-section here doesn't show that the real capture is slow."}, "known_error": "A random sample, of 69 levels of 25 defects, was repeated in HSE06 in a cell about twice as large, at one k-point. In gaps over 2 eV the levels moved by 0.3% of the gap on average, the relaxation energies by 1.5% of their mean and the barriers by 5% of theirs. In narrower gaps those were 1.3%, 7% and 27%, the last mostly in a few cases. Cross-sections typically moved under twofold, but at worst by over 10⁵ (in Ge). By the later, fuller set of those repeats, about one in nine distances between the minima, and one in seven Huang–Rhys factors, moved by 10% or more. Searching 26 crossings in all coordinates changed their barriers by about 20% of their mean, and lowered 5 by over 0.1 eV. In a small cell, VASP's HSE06 repeated 172 sums of the two relaxation energies to 0.3% of their mean in the wider gaps, and to 0.5% in the narrower. In one more it ended in another electronic state, and was 55% higher. A barrier that rests on an extended curve is rough. Searching 61 defects again, with three times the random moves, found a lower state at 7 of their 183 stable charges (4%).", "definitions": "Q is the mass-weighted distance along the straight line from the higher charge's minimum (x = 0) to the lower's (x = 1). A charge's relaxation energy is its energy at the other's structure above its own minimum. Its phonon energy is from the cell's curvature along Q about that minimum, and its Huang–Rhys factor counts the phonons in its relaxation. A barrier on the curves is the least classical energy at which the two states meet, with the carrier at its band's edge. Tunnelling or a crossing off the line can make a real activation energy far lower, and a repulsive centre's field adds to it. Marcus's is (released − λ)²/4λ, for the mean relaxation energy λ, where the two are within twofold. A capture is inverted if it releases more than the final charge's relaxation energy. Light's energies are vertical ones, between the level and that band's edge. They're given where they lie in the gap and both charges keep the carrier on the defect, and don't show that it glows. A width is at half height, for a Gaussian. It takes one vibration along the line for all those in the cell, and so is narrower than they would give wherever soft and stiff ones both take part. A cross-section is for direct capture by many phonons alone, into one final structure, and is the coefficient over √(3kT/m), with the density-of-states mass. It leaves out capture through excited or hydrogen-like states, other vibrations, Auger capture and light, so a real one can be far larger. The carrier is taken to be in its band, though many oxides trap holes by themselves. A host's atom between the sites, with an empty site beside it, has sometimes just swung aside by about 1 Å, with its bonds whole. A small v is a vacancy.", "notes_with_values_in_HSE06_unless_they_name_another_method": ["Some of these results are doubtful; see the notes after them."], "band_gap_eV": {"HSE06": 5.59, "DD-r²SCAN": 6.65, "HISS": 6.62, "r²SCAN": 4.91}, "level_above_valence_band_eV": {"HSE06": 4.87, "DD-r²SCAN": 5.3, "HISS": 5.26, "r²SCAN": 4.31}, "distance_between_the_minima_u½Å": {"HSE06": 1.16, "DD-r²SCAN": 1.06, "HISS": 1.07, "r²SCAN": 1.16}, "longest_move_of_an_atom_Å": {"HSE06": 0.12, "DD-r²SCAN": 0.12, "HISS": 0.12, "r²SCAN": 0.11}, "part_of_each_relaxation_energy_from_ions_beyond_the_cell_eV": 0.2, "states": [{"charge": 0, "net_spin_μB": 1, "structure_in_HSE06": "One Ti lies on a 4-fold site of Al, with 4 N at 1.96 to 2.03 Å. One Sc lies on a 4-fold site of Al, with 4 N at 2.03 to 2.09 Å. Those two atoms are 3.12 Å apart.", "relaxation_energy_eV": {"HSE06": 0.77, "DD-r²SCAN": 0.83, "HISS": 0.88, "r²SCAN": 0.7}, "phonon_energy_meV": {"HSE06": 62, "DD-r²SCAN": 71, "HISS": 73, "r²SCAN": 58}, "Huang_Rhys_factor": {"HSE06": 11.0, "DD-r²SCAN": 11.0, "HISS": 11.0, "r²SCAN": 11.0}}, {"charge": -1, "net_spin_μB": 2, "structure_in_HSE06": "One Ti lies on a 4-fold site of Al, with 4 N at 2.05 to 2.18 Å. One Sc lies on a 4-fold site of Al, with 4 N at 1.99 to 2.12 Å. Those two atoms are 3.10 Å apart.", "relaxation_energy_eV": {"HSE06": 0.71, "DD-r²SCAN": 0.78, "HISS": 0.83, "r²SCAN": 0.64}, "phonon_energy_meV": {"HSE06": 56, "DD-r²SCAN": 65, "HISS": 66, "r²SCAN": 52}, "Huang_Rhys_factor": {"HSE06": 11.0, "DD-r²SCAN": 11.0, "HISS": 11.0, "r²SCAN": 10.0}}], "electron_capture": {"reaction": "Sc_Al–Ti_Al(0) + e⁻ → Sc_Al–Ti_Al(-1)", "centre": "neutral", "energy_released_eV": {"HSE06": 0.73, "DD-r²SCAN": 1.35, "HISS": 1.36, "r²SCAN": 0.6}, "barrier_on_the_curves_eV": {"HSE06": 0.0, "r²SCAN": 0.0}, "Marcus's_barrier_eV": {"HSE06": 0.0, "DD-r²SCAN": 0.09, "HISS": 0.07, "r²SCAN": 0.0}, "emitted_light_eV": {"DD-r²SCAN": 0.57, "HISS": 0.53}, "absorbed_light_that_frees_the_carrier_eV": {"HSE06": 1.5, "DD-r²SCAN": 2.18, "HISS": 2.23, "r²SCAN": 1.3}, "doubts_on_the_cross_section": "The coupling along the line is very weak, as it is where symmetry forbids it, so other vibrations, or a band just past the edge, may carry the capture.", "direct_multiphonon_cross_section_at_300_K_cm²": {"HSE06": 2.1e-17, "DD-r²SCAN": 2.4e-18, "HISS": 3.4e-18, "r²SCAN": 2.1e-17}, "its_range_among_the_hybrids_in_decades": 0.9, "in_HSE06": {"coupling_eV_per_u½Å": 0.0034, "coupling_taken_at": "Sc_Al–Ti_Al(-1)", "Sommerfeld_factor_at_300_K": 1.0, "coefficient_at_300_K_cm³_per_s": 4.4e-10, "cross_section_cm²": {"150 K": 3.1e-17, "450 K": 1.6e-17}, "its_activation_energy_near_300_K_eV": -0.02}}, "hole_capture": {"reaction": "Sc_Al–Ti_Al(-1) + h⁺ → Sc_Al–Ti_Al(0)", "centre": "attractive", "energy_released_eV": {"HSE06": 4.87, "DD-r²SCAN": 5.3, "HISS": 5.26, "r²SCAN": 4.31}, "barrier_rests_on_an_extended_curve_in": "HSE06, DD-r²SCAN, HISS and r²SCAN", "barrier_on_the_curves_eV": {"HSE06": "over 2.5", "DD-r²SCAN": "over 2.5", "HISS": "over 2.5", "r²SCAN": "over 2.5"}, "Marcus's_barrier_eV": {"HSE06": "over 2.5", "DD-r²SCAN": "over 2.5", "HISS": "over 2.5", "r²SCAN": "over 2.5"}, "emitted_light_eV": {"HSE06": 4.09, "DD-r²SCAN": 4.47, "HISS": 4.39, "r²SCAN": 3.6}, "its_width_at_0_K_eV": {"HSE06": 0.56, "DD-r²SCAN": 0.6, "HISS": 0.62, "r²SCAN": 0.53}, "absorbed_light_that_frees_the_carrier_eV": {"HSE06": 5.58, "DD-r²SCAN": 6.08, "HISS": 6.09}, "doubts_on_the_cross_section": "In HSE06 the capture releases over three times its relaxation energy, where one vibration gives far too little, and other routes usually take over. The coupling along the line is very weak, as it is where symmetry forbids it, so other vibrations, or a band just past the edge, may carry the capture. An attractive centre often captures much faster through its hydrogen-like states.", "direct_multiphonon_cross_section_at_300_K_cm²": {"HSE06": "under 1e-24", "DD-r²SCAN": "under 1e-24", "HISS": "under 1e-24", "r²SCAN": "under 1e-24"}, "in_HSE06": {"coupling_eV_per_u½Å": 0.0013, "coupling_taken_at": "Sc_Al–Ti_Al(0)", "Sommerfeld_factor_at_300_K": 16.0}}, "agreement_between_methods": {"the_level_lies": {"in the gap's upper half": "HSE06, DD-r²SCAN, HISS and r²SCAN"}, "the_lower_barrier_on_the_curves_is": {"the electron's": "HSE06, DD-r²SCAN, HISS and r²SCAN"}, "the_electron's_capture_is": {"inverted": "HSE06, DD-r²SCAN and HISS", "not inverted": "r²SCAN"}, "the_hole's_capture_is": {"inverted": "HSE06, DD-r²SCAN, HISS and r²SCAN"}, "range_of_λ_among_the_hybrids_as_percent_of_its_mean": 14}, "atoms_in_HSE06": {"orbital_that_takes_the_carrier": "By Löwdin's projections at x = 0.5 and one k-point, which can make like atoms differ, it has 82% on Ti1 (mostly d), and 1% on the half of the atoms that is furthest from the defect.", "bonds_and_near_distances_that_change_most_Å_from_0_to_-1": ["N3–Ti1 2.030 → 2.180", "N2–Ti1 1.965 → 2.059", "N8–Ti1 2.870 → 2.778", "N1–Ti1 1.962 → 2.054", "N2–Al2 1.882 → 1.838", "Al1–N1 1.881 → 1.838"], "columns": "atom | place at x = 0, in Å from the defect's middle | move to x = 1, in Å | moments at x = 0 and 1, in μB | Bader charges likewise", "nearest_atoms": ["Ti1 | -0.79 -0.46 -1.26 | 0.05 0.03 -0.07 | 0.79 1.44 | 1.84 1.49", "Sc1 | 0.79 0.46 1.26 | -0.01 0.00 -0.05 | 0.04 0.08 | 1.93 1.91", "N1 | -2.40 0.55 -1.75 | -0.07 0.03 -0.01 | 0.01 0.04 | -2.30 -2.39", "N2 | -0.72 -2.36 -1.75 | -0.02 -0.08 -0.02 | 0.01 0.04 | -2.30 -2.39", "N3 | -0.91 -0.53 0.77 | 0.01 0.00 0.07 | 0.03 0.04 | -2.18 -2.24", "N4 | 0.92 0.54 -1.71 | 0.10 0.06 0.00 | 0.03 0.05 | -2.34 -2.41", "N5 | 2.50 -0.52 0.72 | 0.02 -0.01 0.01 | 0.00 0.01 | -2.34 -2.36", "N6 | 0.81 2.43 0.72 | 0.00 0.03 0.00 | 0.00 0.01 | -2.35 -2.36", "N7 | 0.81 0.47 3.35 | 0.00 0.00 -0.01 | 0.00 0.00 | -2.35 -2.37", "N8 | -0.74 -0.43 -4.13 | 0.00 0.00 0.02 | 0.00 0.01 | -2.48 -2.49", "Al1 | -3.89 -0.42 -1.12 | 0.01 0.01 0.01 | 0.01 0.01 | 2.48 2.48", "Al2 | -2.31 -3.16 -1.12 | 0.00 0.00 0.01 | 0.01 0.01 | 2.48 2.48"]}, "curves_in_HSE06": {"columns": "x | Q in u½Å | the cell's energy in eV above its own minimum, of Sc_Al–Ti_Al(0) | of Sc_Al–Ti_Al(-1). Brackets mark a point that the curve leaves out, as one charge's electrons are changing their state there or before it, and a dash one that wasn't obtained.", "points": ["-1.94 | -2.25 | 2.601 | –", "-1.45 | -1.68 | 1.409 | –", "-0.97 | -1.12 | 0.612 | (1.915)", "-0.48 | -0.56 | 0.148 | 1.117", "0.00 | 0.00 | 0.000 | 0.509", "0.25 | 0.29 | 0.038 | 0.286", "0.50 | 0.58 | 0.148 | 0.127", "0.75 | 0.87 | 0.328 | 0.032", "1.00 | 1.16 | 0.573 | 0.000", "1.53 | 1.77 | 1.286 | 0.136", "2.11 | 2.44 | (2.333) | 0.591", "2.72 | 3.15 | – | 1.388", "3.38 | 3.92 | – | 2.586"]}, "host_crystal": {"primitive_cell_Å": ["3.1071 0.0000 0.0000", "-1.5536 2.6908 0.0000", "0.0000 0.0000 4.9789"], "supercell_matrix": [[-4, 0, 0], [1, -2, 2], [2, 5, 0]], "nearest_image_Å": 12.4, "means_over_directions_in_r²SCAN": {"optical_permittivity": 4.24, "static_permittivity": 8.23, "mean_longitudinal_optical_phonon_meV": 113}, "masses_of_one_band_and_valley_in_HSE06": {"electron": {"density_of_states": 0.3, "harmonic_mean": 0.3}, "hole": {"density_of_states": 1.6, "harmonic_mean": 0.64}}}, "notes_on_the_results": {"notes_with_values_in_HSE06_unless_they_name_another_method": ["This Sc_Al–Ti_Al(-1) lies 0.09 eV above the lowest that was found at that charge, and so is metastable. The level between the two charges' lowest states is at 4.78 eV from the valence band's edge."]}, "run_times": ["HSE06 relaxation and search for lower electronic states in our DFT code, 4 runs (160 atoms): 27 to 35 s each on one H100.", "HSE06 in our DFT code: both charges' relaxations, the points of both curves, and the searches for lower electronic states (160 atoms): 203 s on one H100.", "HSE06 relaxation of the perfect supercell, and band edges in the primitive cell, in our DFT code (160 atoms): 16 s on one H200.", "HSE06 electron–phonon couplings with the band edges in our DFT code (160 atoms): 124 s on one H100.", "DD-r²SCAN in our DFT code: both charges' relaxations, the points of both curves, and the searches for lower electronic states (160 atoms): 286 s on one H100.", "DD-r²SCAN relaxation of the perfect supercell, and band edges in the primitive cell, in our DFT code (160 atoms): 17 s on one H200.", "HISS in our DFT code: both charges' relaxations, the points of both curves, and the searches for lower electronic states (160 atoms): 256 s on one H100.", "HISS relaxation of the perfect supercell, and band edges in the primitive cell, in our DFT code (160 atoms): 34 s on one H200.", "r²SCAN in our DFT code: both charges' relaxations, the points of both curves, and the searches for lower electronic states (160 atoms): 688 s on 32 vCPUs (AMD EPYC 9755).", "r²SCAN relaxation of the perfect supercell, and band edges in the primitive cell, in our DFT code (160 atoms): 12 s on one H200."]}